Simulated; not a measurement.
{"formula": "PuNb2O8", "space_group": "C2/m", "property": "electric field gradients and quadrupole couplings", "method": {"name": "r²SCAN+U (U = 1 eV on Pu)", "program": "dft", "known_error": "In our tests on 74 crystals, none a known magnet or with a U, 83 quadrupole couplings lay typically 10% from the measured ones, but small ones can be far off, and in four salts with nearly degenerate d orbitals Fe's Mössbauer splittings were mostly 1.6 to 3 times too large."}, "notes": ["The gradients are for atoms at rest. Vzz is the tensor's principal value of largest size. A coupling is the size of eQVzz/h, for the isotope's tabulated quadrupole moment Q (Stone, IAEA, INDC(NDS)-0833, 2021). A site's number counts its element's sites in the structure's order.", "Spin–orbit coupling is left out, which can move the gradients at and beside Pu. In our tests it moved some heavy elements' by next to nothing, and Bi's in Bi₂Se₃ by over half.", "The remaining notes are on the crystal's structure and ground state.", "r²SCAN+U can choose the wrong magnetic order, or give one to a crystal that really has none."], "caution": "Some of these results are doubtful; see the notes after them.", "values": {"sites": {"Pu": {"Vzz_1e21_V_per_m2": null}, "Nb": {"Vzz_1e21_V_per_m2": -6.81, "asymmetry": 0.96, "Vzz_axis": "along b", "isotope": "93Nb", "quadrupole_coupling_size_MHz": 52.7, "highest_NQR_line_MHz": 8.1}, "O1": {"Vzz_1e21_V_per_m2": 4.34, "asymmetry": 0.15, "isotope": "17O", "quadrupole_coupling_size_MHz": 2.69, "highest_NQR_line_MHz": 0.802}, "O2": {"Vzz_1e21_V_per_m2": 1.91, "asymmetry": 0.89, "isotope": "17O", "quadrupole_coupling_size_MHz": 1.18, "highest_NQR_line_MHz": 0.319}, "O3": {"Vzz_1e21_V_per_m2": -3.37, "asymmetry": 0.47, "isotope": "17O", "quadrupole_coupling_size_MHz": 2.08, "highest_NQR_line_MHz": 0.601}}}, "structure": {"cell": {"a": 9.355, "b": 5.786, "c": 5.238, "beta": 102.76}, "sites": [["Pu", "2a", 0, 0, 0], ["Nb", "4i", 0.3308, 0, 0.5018], ["O", "4i", 0.1101, 0, 0.7708], ["O", "4i", 0.4466, 0, 0.2631], ["O", "8j", 0.1698, 0.2156, 0.2919]], "relaxed_in": "r²SCAN+U (U = 1 eV on Pu)", "starting_structure": "a calculated one from the Alexandria database"}, "ground_state": {"method": "r²SCAN+U", "program": "dft", "energy_above_hull_meV_per_atom": 47, "magnetic_order": "ferromagnetic", "kind_of_order_is_decided_in_this_method": false}, "notes_on_the_results": {"notes": ["In 10²¹ V/m², Vzz comes out as +137 (asymmetry 0.94) at Pu. That isn't given as a value, since the f shell may be partly filled, and this calculation can't be relied on for which of its orbitals are filled.", "By Löwdin's projections, Nb's d orbitals hold 3.01 electrons, and dxy + dx²−y² − (dxz + dyz)/2 − dz² is −0.04, with z along the axis of Vzz. These counts move charge from anions to cations, so they compare only between sites with like neighbours, and to about 0.03 electron. A positive imbalance makes Vzz more positive, but uneven p orbitals, which aren't counted, often outweigh it.", "The gradients are those of the magnetic state, whose order, uneven filling of the orbitals or slight distortion can give a site a gradient or an asymmetry that the structure's symmetry forbids. Where it makes a site's atoms differ, the largest is given. Vzz runs from −3.37 to −3.15 at O3. An NQR line leaves out the hyperfine field of that order, which would split it.", "Where the asymmetry is near 1, Vzz's sign and axis say little.", "The remaining notes are on the crystal's structure and ground state.", "The ground state's moments on plutonium are the spins alone, without the orbital moments that spin–orbit coupling brings. The real moments on plutonium, and their order, may be quite different, or they may vanish.", "The magnetic order is undecided, since the lowest states are too close to rank with confidence.", "An order of the f orbitals strains the crystal by up to 0.7% and shifts atoms by up to 0.04 Å, which is averaged out in the structure that is given.", "The electrons with a U may settle in several states, and this is the lowest that a search found in this cell."]}, "run_times": {"this_property": ["r²SCAN+U single point with electric field gradients (11 atoms, 336 k-points, spin-polarised): 21 s on 16 vCPUs (AMD EPYC).", "r²SCAN+U single point (11 atoms, 336 k-points, spin-polarised): 29 s on 16 vCPUs (AMD EPYC).", "Together these used 13 vCPU-minutes."]}}